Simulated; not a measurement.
{"formula": "AcRhSbO6", "space_group": "P-31c", "property": "band gap", "method": {"name": "HSE06, without phonons or spin–orbit coupling", "program": "dft", "known_error": "In our one test on a magnet of a 4d or 5d metal HSE06's gap was about 2 eV wider than the measured one, and in 44 magnetic insulators of 3d metals it missed by 0.7 eV on average."}, "notes": ["The least direct gap is taken within one spin.", "Spin–orbit coupling, which is left out, may change this gap.", "An atomic sphere holds only a third to three quarters of a 4d or 5d ion's spin.", "The remaining notes are on the crystal's structure and ground state.", "The magnetic orders were compared without spin–orbit coupling, which is strong on Rh, and can change which is lowest.", "r²SCAN can choose the wrong magnetic order, or give one to a crystal that really has none."], "caution": "Some of these results are doubtful; see the notes after them.", "values": {"band_gap_eV": 1.76, "gap_type": "indirect", "valence_top_at": "M", "conduction_bottom_at": "Γ", "least_direct_gap_eV": 1.9, "least_direct_gap_at": "M", "band_gap_with_spin_orbit_eV": null, "sizes_of_the_largest_moments_within_atomic_spheres_μB": {"Rh": 0.56, "O": 0.11}}, "structure": {"cell": {"a": 5.271, "c": 10.798}, "sites": [["Rh", "2c", "1/3", "2/3", 0.25], ["Ac", "2b", 0, 0, 0], ["Sb", "2d", "2/3", "1/3", 0.25], ["O", "12i", -0.0002, 0.374, 0.1473]], "relaxed_in": "r²SCAN", "starting_structure": "a calculated one from the Alexandria database"}, "ground_state": {"method": "r²SCAN", "program": "dft", "energy_above_hull_meV_per_atom": 35, "band_gap_eV": 0.27, "band_gap_with_spin_orbit_eV": 0.26, "magnetic_order": "ferromagnetic", "kind_of_order_is_decided_in_this_method": false}, "notes_on_the_results": {"notes": ["Both edges belong to the minority spin.", "HSE06 can hold up moments and open a false gap in a compound of a 4d or 5d metal that is really a metal, as many ruthenates and molybdates are.", "HSE06 with spin–orbit coupling isn't set up here for magnets. The change that the coupling makes in r²SCAN would leave a gap of 1.75 eV, but what it does to this partly filled shell there needn't hold in HSE06.", "The remaining notes are on the crystal's structure and ground state.", "The magnetic order is undecided, since the lowest states are too close to rank with confidence.", "A distortion to a lower symmetry strains the crystal by up to 1.5% and shifts atoms by up to 0.05 Å, which is averaged out in the structure that is given."]}, "run_times": {"this_property": ["HSE06 single point with band energies, 3 runs (18 atoms, 30 k-points, spin-polarised): from 4.1 min (bands at 5 k-points) to 12 min (bands at 8 k-points) on 32 vCPUs (Intel Xeon), summing to 21 min.", "PBEsol+U single point (18 atoms, 12 k-points, spin-polarised): 21 s on 4 vCPUs (Intel Xeon).", "PBEsol+U single point (18 atoms, 12 k-points, spin-polarised): 10 s on 16 vCPUs (Intel Xeon).", "PBEsol+U search for the lowest filling of the orbitals (18 atoms, 12 k-points, spin-polarised, light settings): 3.5 min on 4 vCPUs (Intel Xeon).", "Together these used 11 vCPU-hours."]}}